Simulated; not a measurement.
{"what": "Modifying a surface, as before an etch: added HBr, on bare amorphous InGaZnO₄", "coverage": "4 HBr molecules in the cell, which is 3.4 per nm²", "series": "The coverage changes, through 1, 2, 4, 7, 9 and 14 in the cell.", "method": "Plane-wave PAW DFT in our DFT code, with a smooth cutoff centred on 570 eV, a Γ-centred 2×2 mesh, a dipole correction, and Gaussian smearing of 0.02 eV, extrapolated to zero. Slabs and gases were relaxed in r²SCAN+rVV10. RPBE, rev-vdW-DF2 and HSE06 are single points on the r²SCAN+rVV10 structures and lattice, and of those only rev-vdW-DF2 has dispersion. The cell keeps the untreated lattice, so a modified layer can be strained. Energies have no zero-point, thermal or spin–orbit terms, and none is a barrier. Each slab's energy had a search for lower electronic states, spin-polarised ones included (a lighter one in HSE06). Each gas is the lowest of a few shapes, in each functional's own lowest spin, which needn't be the measured ground state.", "starting_surface": "Ga₁₂In₁₂Zn₁₂H₆O₅₁, over 116.4 Å². The slab was cut from a glass that the learned potential PET-MAD-S 1.6 quenched from the melt, and that r²SCAN+rVV10 relaxed to zero stress. Its lower part is held, and carries three split water molecules. That potential placed the water, and annealed the slab, and r²SCAN+rVV10 then chose among several forms. This is one patch of 1.2 nm² of one glass, whose sites differ from each other and from other patches'.", "search": "Basin hopping with short anneals, on the learned potentials PET-MAD-XS and PET-MAD-S (1.6), which have no spin, tried 6,285 structures, with the added atoms on the surface, in its bonds and beneath it. From the lowest, 200 more were tried on another learned potential. The lowest structures from other starting surfaces, at a neighbouring coverage (after a further search) and with other added elements were also tried here, first on a learned potential. The surface's own atoms could move, but none was added or lost. A structure didn't count if a molecule had come off (but for a hydride that hydrogen bonds hold), if two like added atoms had bonded, if one lay among the held atoms, or if it stood over 6 Å above the starting top. DFT calculated 20 of them and relaxed 11, with PET-MAD-S choosing the optimiser's steps. The lowest in this cell needn't be the real surface's form, nor one that it can reach.", "known_errors": "This surface's values haven't been checked against measurements. On elemental metals, r²SCAN+rVV10 overbound 14 measured adatoms by a mean 12% of their bonds (0.41 eV), and RPBE erred by 5%. Against nine measured enthalpies of reactions among main-group gases, the bare electronic energies were off by a mean 2% (0.16 eV) in r²SCAN+rVV10, 8% in RPBE, 5% in rev-vdW-DF2 and 2% in HSE06. Against four of tungsten's fluorides, which also lack spin–orbit coupling, r²SCAN+rVV10 overbound by a mean 7% (0.9 eV). Removal energies haven't been checked against measurements, and aren't etch rates. They can jump by several eV between coverages, with how well the hole heals. Of about 1,600 whose remaining atoms another calculation also reached, a fifth were over 10% lower with the rest in its lowest known form. RPBE's removal energies can be far below the others'. In one test each on Si, TiN and HfO₂, relaxing the slabs in RPBE at its own volume raised them by 1, 5 and 19% (up to 0.65 eV), which closed under a fifth of that difference. A second search, twice as hard and from another seed, ended over 0.05 eV a cell above or below the first in 3 of 78 plain overlayers, and in 33 of 76 rebuilt layers. Those 33 differed by a median 3% of the mean reaction energy (0.04 eV), and four by over 10%. On the same structures and one k-point, VASP differed from our DFT code by a mean 0.7% in both 173 reaction energies (0.01 eV) and 100 removal energies (0.03 eV). Lower structures can still have been missed. A rebuilt layer's shift of levels depends on the structure that its search ended in, which all the methods share. In 76 such layers a second search moved it by a mean 22% (0.24 eV) in r²SCAN+rVV10, and by up to 2 eV, with a change of sign. It moved 78 plain overlayers' shifts by a mean 4%, and seven of those by 0.05 to 0.5 eV.", "lowest_structure_in_r²SCAN+rVV10": "Back bonds broken in the cell: 4. Added atoms that lie beneath a neighbour, other than H on N, O or a halogen: 0. Atoms other than H, N, O, S and halogens that lie over 1.2 Å from the starting places that they best match: 1 Zn (up to 1.6 Å). Still whole: 0 of the 4 HBr. New bonds among the surface's own atoms: 2 In–O, 2 Ga–O and 1 Zn–O.", "reaction_energies_eV (negative is downhill)": [{"reaction": "HBr(g) → HBr(surface, split or whole)", "mean_from_the_starting_surface": {"r²SCAN+rVV10": -2.6, "RPBE": -1.72, "rev-vdW-DF2": -2.28, "HSE06": -2.24}, "methods_on_its_sign": "they agree", "mean_from_2_to_4_in_the_cell": {"r²SCAN+rVV10": -2.61, "RPBE": -1.6, "rev-vdW-DF2": -2.28, "HSE06": -2.13}}], "taking_off_an_atom": {"about": "The energy to take one atom of the surface into the gas, alone or with ligands from within 5 Å. PET-MAD-S ranked up to 12 unlike atoms that have enough within that reach, mostly with only their own and the nearest others, and DFT relaxed what the easiest of those left behind. That had no further search, so each value is an upper bound on its reaction's energy in this cell. A lone atom was taken from a modified site. Bonds and moves are net changes, since a like atom can drop into the hole. Only these products were tried.", "from_this_surface": [{"leaves_as": "GaBr₃(g)", "its_unpaired_electrons_in_r²SCAN+rVV10": 0, "energy_eV": {"r²SCAN+rVV10": 5.48, "RPBE": 3.64, "rev-vdW-DF2": 4.86, "HSE06": 4.71}, "methods_on_the_sign": "they agree", "bonds_cut": {"Ga–O": 3, "Zn–Br": 2, "Ga–Br": 1}, "net_bonds_gained_by_the_rest": {"Ga–O": 1, "Zn–O": 1}, "its_ligands": "It had 1 of its 3 ligands, and took 2 from other atoms.", "atoms_tried": 2, "largest_move_of_the_rest_Å": 1.89}, {"leaves_as": "ZnBr₂(g)", "its_unpaired_electrons_in_r²SCAN+rVV10": 0, "energy_eV": {"r²SCAN+rVV10": 4.11, "RPBE": 2.3, "rev-vdW-DF2": 3.48, "HSE06": 3.22}, "methods_on_the_sign": "they agree", "bonds_cut": {"Zn–O": 3, "In–Br": 1, "Zn–Br": 1}, "its_ligands": "It had 1 of its 2 ligands, and took 1 from other atoms.", "atoms_tried": 3, "largest_move_of_the_rest_Å": 1.2}, {"leaves_as": "H₂O(g)", "its_unpaired_electrons_in_r²SCAN+rVV10": 0, "energy_eV": {"r²SCAN+rVV10": 2.03, "RPBE": 1.07, "rev-vdW-DF2": 1.66, "HSE06": 1.63}, "methods_on_the_sign": "they agree", "bonds_cut": {"In–O": 1, "Ga–O": 1, "O–H": 1}, "net_bonds_gained_by_the_rest": {"Ga–Br": 1, "Ga–O": -1}, "its_ligands": "It had 1 of its 2 ligands, and took 1 from other atoms.", "atoms_tried": 9, "largest_move_of_the_rest_Å": 3.34}]}, "the_modified_layer": {"about": "All in r²SCAN+rVV10, as means over each group. For the surface's own atoms, two numbers are the values before and after the modification. Bonds are judged by distance. A back bond joins two of the starting surface's atoms, other than H and terminal groups, and counts as broken once it's 25% longer or another atom has gone into it. ICOHP (more negative for a stronger covalent bond, and not a bond energy) and the bond order ICOBI come from our DFT code's own, still provisional projection, and compare only between bonds of the same elements. Bader's charges are left out where their basins are in doubt. Löwdin's depend on the projection, and show only trends.", "added_atoms": [{"atoms": "2 Br, bonded to 1 Ga", "height_over_those_Å": 1.5, "Bader_charge_e": -0.54, "Löwdin_charge_e": -0.2, "Br–Ga": {"length_Å": 2.288, "ICOHP_eV": -6.78, "ICOBI": 0.94}}, {"atoms": "1 Br, bonded to 1 In", "height_over_those_Å": 1.75, "Bader_charge_e": -0.59, "Löwdin_charge_e": -0.35, "Br–In": {"length_Å": 2.542, "ICOHP_eV": -5.16, "ICOBI": 0.77}}, {"atoms": "1 Br, bonded to 2 Zn", "height_over_those_Å": 1.93, "Bader_charge_e": -0.54, "Löwdin_charge_e": -0.5, "Br–Zn": {"length_Å": 2.428, "range_Å": [2.4, 2.46], "ICOHP_eV": -1.75, "ICOBI": 0.29}}, {"atoms": "4 H, bonded to 1 O", "height_over_those_Å": 0.74, "Bader_charge_e": 0.61, "Löwdin_charge_e": 0.41, "H–O": {"length_Å": 0.969, "ICOHP_eV": -9.24, "ICOBI": 0.77}}], "lowest_and_highest_added_atom_over_the_starting_top_Å": [-2.1, 0.67], "mean_distance_to_the_nearest_like_added_atom_Å": {"H": 3.27, "Br": 3.94}, "the_surface's_atoms": [{"atoms": "2 Ga, bonded to 1 Br of the added atoms", "rise_Å": 0.18, "Bader_charge_e": [1.9, 1.8], "change_of_Löwdin_charge_e": -0.25, "back_bonds_an_atom": {"before": 4.0, "kept": 3.0, "broken": 1.0}, "kept_back_bonds": {"to": "O", "length_Å": [1.852, 1.852], "ICOHP_eV": [-6.17, -5.91], "ICOBI": [0.688, 0.626]}}, {"atoms": "1 In, bonded to 1 Br of the added atoms", "rise_Å": -0.09, "Bader_charge_e": [1.84, 1.88], "change_of_Löwdin_charge_e": -0.17, "back_bonds_an_atom": {"before": 4.0, "kept": 4.0}, "kept_back_bonds": {"to": "O", "length_Å": [2.086, 2.136], "ICOHP_eV": [-4.43, -3.65], "ICOBI": [0.587, 0.436]}}, {"atoms": "4 O, bonded to 1 H of the added atoms", "rise_Å": -0.03, "Bader_charge_e": [-1.24, -1.26], "change_of_Löwdin_charge_e": 0.1, "back_bonds_an_atom": {"before": 2.5, "kept": 1.5, "broken": 1.0, "new": {"In": 0.2, "Ga": 0.2}}, "kept_back_bonds": {"to": "Ga, In, Zn", "length_Å": [1.891, 1.993], "ICOHP_eV": [-5.16, -3.69], "ICOBI": [0.645, 0.412]}}, {"atoms": "2 Zn, bonded to 1 Br of the added atoms", "rise_Å": 0.39, "Bader_charge_e": [1.28, 1.24], "change_of_Löwdin_charge_e": -0.03, "back_bonds_an_atom": {"before": 3.0, "kept": 2.5, "broken": 0.5, "new": {"O": 0.5}}, "kept_back_bonds": {"to": "O", "length_Å": [1.917, 1.951], "ICOHP_eV": [-2.01, -1.82], "ICOBI": [0.275, 0.241]}}], "broken_back_bonds_in_the_cell": 4}, "levels_eV": {"about": "The edges are the highest filled and lowest empty levels on the mesh, from the vacuum over the top face. The whole slab's are often states of its untreated back, so the upper half's take only levels with a third or more of their weight above about the starting slab's middle, and can jump by 1 eV or more as a level crosses that share. They are a thin slab's, which may be surface states, and aren't the bulk's ionisation energy or electron affinity.", "edges": {"r²SCAN+rVV10": {"before": {"whole_slab": [-7.22, -5.3], "upper_half": [-7.22, -5.3]}, "after": {"whole_slab": [-7.06, -4.89], "upper_half": [-7.06, -4.89]}}, "HSE06": {"before": {"whole_slab": [-8.01, -4.99], "upper_half": [-8.01, -4.99]}, "after": {"whole_slab": [-7.65, -4.58], "upper_half": [-7.65, -4.58]}}}, "rise_of_the_vacuum_level_over_the_held_atoms'_potential": {"r²SCAN+rVV10": -0.38, "RPBE": -0.3, "rev-vdW-DF2": -0.39, "HSE06": -0.38}}, "other_structures": {"others_that_r²SCAN+rVV10_relaxed_to_within_0.01_to_0.2_eV_a_cell": 1, "some_with_other_sites_or_bonds (which needn't be the next lowest)": [{"r²SCAN+rVV10_energy_above_this_one_eV_a_cell": 0.89, "added_atoms": "4 H bonded to 1 O; 1 Br bonded to 1 Ga; 1 Br bonded to 1 Ga and 1 Zn; 1 Br bonded to 1 In; 1 Br bonded to 2 Zn. Broken bonds of the surface's own: 0."}]}, "structure": {"about": "Relaxed in r²SCAN+rVV10, in Cartesian Å, and without its 53 deepest atoms.", "cell": [[10.829, 0.0, 0.0], [0.318, 10.751, 0.0], [0.0, 0.0, 31.0]], "added": ["H 0.56 4.44 14.03", "Br 9.57 10.07 13.94", "Br 1.88 0.87 13.90", "Br 6.67 5.57 13.65", "Br 5.61 9.67 13.34", "H 4.21 2.94 13.04", "H 3.25 8.79 12.55", "H 1.79 7.29 11.25"], "others": ["O 0.93 4.37 13.15", "O 10.22 6.66 12.93", "Ga 8.44 6.32 12.44", "O 3.78 3.37 12.29", "Zn 10.19 8.41 12.24", "In 1.72 2.70 12.15", "Zn 9.19 0.35 11.78", "Ga 0.19 5.37 11.71", "O 2.81 8.66 11.70", "Ga 6.99 9.23 11.56", "O 8.27 7.90 11.50", "O 9.69 2.13 11.44", "O 9.14 4.99 11.35", "Zn 1.86 10.22 11.03", "O 6.62 2.92 10.99", "Ga 8.40 3.37 10.97", "O 7.83 10.72 10.90", "O 10.75 9.62 10.86", "O 1.24 6.64 10.76", "Ga 4.79 3.31 10.73", "O 1.58 1.32 10.63", "O 1.05 4.07 10.54", "Zn 4.08 8.60 10.18", "O 5.98 8.50 10.18", "O 4.44 1.70 9.87", "O 4.26 4.64 9.62", "In 6.53 1.26 9.58", "In 10.77 2.18 9.52", "O 3.02 10.14 9.32", "In 2.30 5.45 9.28", "O 7.18 5.72 9.20", "O 8.92 3.28 9.16", "Ga 10.24 9.35 9.09", "Ga 7.10 7.55 9.09", "O 3.29 7.34 8.90", "Ga 2.91 1.22 8.86", "O 10.00 0.35 8.53", "O 8.75 8.32 8.45", "Ga 8.69 4.98 8.44", "Zn 5.69 4.58 8.27"]}, "run_times": ["r²SCAN+rVV10 relaxation of the starting surface in our DFT code, with other functionals' single points (93 atoms): 1,005 s on 16 vCPUs (Intel Xeon).", "r²SCAN+rVV10 relaxations of a gas in our DFT code, with other functionals' single points, 4 runs (2 to 4 atoms): 138 to 800 s each on 8 vCPUs (AMD EPYC, Intel Xeon).", "relaxations with the treatment undone, on the learned potential PET-MAD-S (1.6): 45 s on 16 vCPUs (AMD EPYC 9755).", "HSE06 single points in our DFT code, from r²SCAN+rVV10's states (93 atoms): 36 s on one H200.", "basin hopping on the learned potentials PET-MAD-XS and PET-MAD-S (1.6), 3 runs (101 atoms): 1,372 to 1,827 s each on 16 vCPUs (AMD EPYC).", "random changes to structures, with no calculation: 8 s on 4 vCPUs (AMD EPYC).", "relaxations with a learned potential, and not DFT, 3 runs (101 atoms): 1 to 27 s each on one shared H100.", "r²SCAN+rVV10 relaxations of a coverage's candidates in our DFT code, with other functionals' single points (101 atoms): 3,906 s on 16 vCPUs (AMD EPYC 9755).", "r²SCAN+rVV10 relaxations of the surfaces that products leave behind, in our DFT code, with other functionals' single points (98 atoms): 3,446 s on 16 vCPUs (AMD EPYC 9755).", "HSE06 single points in our DFT code, from r²SCAN+rVV10's states (98 atoms): 4,269 s on 32 vCPUs (AMD EPYC 9755)."]}